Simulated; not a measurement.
{"formula": "K2Cu2MnTe4", "space_group": "C2/m", "property": "relaxed structure and formation energy", "method": {"name": "r²SCAN+rVV10", "program": "dft"}, "notes": ["A learned potential took the relaxation's first steps, and DFT finished it. No distortion of lower symmetry was looked for, except any that an order of spins or orbitals brings, so the crystal may be unstable against one.", "The values with spin–orbit coupling rest on a further run, with no atom moved and the spins started along c. All the others leave it out.", "The hull is built from a list of measured and predicted phases of these elements, in the same method. Most of those were relaxed by a learned potential and then loosely by DFT, which in a few left the potential's cell as it was.", "In our tests the cohesive energies of 22 transition metals missed by 0.4 eV per atom on average, and a compound carries its elements' errors in proportion.", "The states at the Fermi level are averaged over about 0.1 eV.", "A label such as Te1 counts that element's sites, in the structure's order.", "The formation energy is relative to bcc K, fcc Cu, antiferromagnetic δ-Mn (lower in r²SCAN+rVV10 than its usual form) and trigonal Te.", "Our list of phases has no other structure of this formula, so none was compared.", "r²SCAN+rVV10 can give a metal moments that are too large, or that the real one lacks, and can choose the wrong order."], "caution": "Some of these results are doubtful; see the notes after them.", "values": {"formation_energy_eV_per_atom": -0.615, "energy_above_hull_meV_per_atom": 34, "cohesive_energy_eV_per_atom": 3.24, "band_gap_eV": 0.0, "states_at_fermi_level_per_eV_per_atom": 0.48, "unenhanced_sommerfeld_coefficient_mJ_per_K2_per_mol_of_atoms": 1.13, "density_g_per_cm3": 5.25, "volume_Å3_per_atom": 27.1, "magnetic_order": "ferromagnetic", "kind_of_order_is_decided_in_this_method": false, "net_moment_μB_per_formula_unit": 3.6, "formation_energy_with_spin_orbit_eV_per_atom": -0.614, "band_gap_with_spin_orbit_eV": 0.0, "states_at_fermi_level_with_spin_orbit_per_eV_per_atom": 0.49, "dimensions_of_bonding": 3, "is_polar": false, "nearest_neighbours_Å": {"Cu–Te": 2.59, "Mn–Te": 2.79, "K–Te": 3.47}, "neighbours": {"K": "7 Te at 3.47 to 3.60 Å", "Cu": "4 Te (1 at 2.59, 2 at 2.60 and 1 at 2.64 Å) and 2 Cu at 2.65 Å [CuTe₄ tetrahedron, angles 100 to 118°]", "Mn": "6 Te (4 at 2.79 and 2 at 2.92 Å) [MnTe₆ octahedron, angles 86 to 94°]", "Te1": "3 Cu (1 at 2.59 and 2 at 2.60 Å), 1 Mn at 2.92 Å and 3 K (2 at 3.47 and 1 at 3.50 Å)", "Te2": "1 Cu at 2.64 Å, 2 Mn at 2.79 Å and 4 K (2 at 3.54 and 2 at 3.60 Å)"}, "shortest_distances_of_other_pairs_Å": {"Cu–Mn": 3.72, "K–Cu": 3.76, "K–K": 3.93}, "lowest_mixture_of_other_formulas": [{"formula": "KCuMnTe2", "space_group": "I-4m2", "share_of_atoms": 0.556, "formation_energy_eV_per_atom": -0.707, "structure_is_from": "our own calculations"}, {"formula": "KCu2Te2", "space_group": "I4/mmm", "share_of_atoms": 0.278, "formation_energy_eV_per_atom": -0.491, "structure_is_by_analogy": true}, {"formula": "K2Te5", "space_group": "C2/m", "share_of_atoms": 0.097, "formation_energy_eV_per_atom": -0.619, "structure_is_by_analogy": true}, {"formula": "K2Te3", "space_group": "Pnma", "share_of_atoms": 0.069, "formation_energy_eV_per_atom": -0.858, "structure_is_from": "the Materials Project"}], "energy_above_that_mixture_meV_per_atom": 34}, "structure": {"cell": {"a": 15.817, "b": 4.069, "c": 8.088, "beta": 110.4}, "sites": [["K", "4i", 0.1314, 0, 0.5596], ["Cu", "4i", 0.3062, 0, 0.0158], ["Mn", "2a", 0, 0, 0], ["Te", "4i", 0.1946, 0, 0.1855], ["Te", "4i", 0.4783, 0, 0.2183]], "relaxed_in": "r²SCAN+rVV10", "before_relaxation": {"source": "a calculated one from the Alexandria database", "space_group": "C2/m", "cell": {"a": 15.821, "b": 4.139, "c": 8.191, "beta": 110.41}, "sites": [["K", "4i", 0.1344, 0, 0.5674], ["Cu", "4i", 0.3053, 0, 0.0155], ["Mn", "2a", 0, 0, 0], ["Te", "4i", 0.1887, 0, 0.1795], ["Te", "4i", 0.4797, 0, 0.2131]]}}, "notes_on_the_results": {"notes": ["Through its 4 Te, Cu shares edges with 2 Cu and 2 Mn, and corners with 2 Cu (Cu–Te–Cu 103°) and 1 Mn. Through its 6 Te, Mn shares edges with 4 Cu and 2 Mn, and corners with 2 Cu. That count leaves out K.", "The magnetic order is undecided, since the lowest states are too close to rank with confidence."], "on_the_method": {"known_error": "On compounds with a large volume per atom in our tests, it missed measured formation enthalpies by 0.06 eV per atom and volumes by 1.7% on average. Its competing phases and elements may have used any of our builds. Put on one zero, their energies agreed within 0.13 meV per atom in nine of ten, but about one magnetic run in fifty ended in another state."}}, "run_times": {"relaxation_and_ground_state": ["The learned potential PET-OMat, first guess at the structure, which DFT may not use (9 atoms): 10 s on 4 vCPUs (Intel Xeon).", "r²SCAN+rVV10 single point (9 atoms, 36 k-points, spin-polarised): 22 s on 4 vCPUs (Intel Xeon).", "r²SCAN+rVV10 single point, 14 runs (spin-polarised): from 6 s (9 atoms, 240 k-points, light settings) to 65 s (18 atoms, 240 k-points) on 16 vCPUs, summing to 5.7 min.", "r²SCAN+rVV10 relaxation, 5 runs (spin-polarised): from 11 s (9 atoms, 160 k-points, 6 steps) to 3.1 min (18 atoms, 240 k-points, 4 steps) on 16 vCPUs, summing to 5.9 min.", "r²SCAN+rVV10 single point with band energies (9 atoms, 480 k-points, bands at 239 k-points, spin-polarised): 47 s on 16 vCPUs (Intel Xeon).", "r²SCAN+rVV10 single point with density of states (9 atoms, 80 k-points, 640-point k-mesh for the density of states, spin-polarised): 12 s on 16 vCPUs (AMD EPYC).", "r²SCAN+rVV10+SOC single point with density of states (9 atoms, 80 k-points, 640-point k-mesh for the density of states): 33 s on 16 vCPUs (AMD EPYC).", "Together these used 3.5 vCPU-hours."]}}